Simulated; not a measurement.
{"formula": "La2CuO4", "space_group": "I4/mmm", "property": "effective masses", "method": {"name": "r²SCAN without spin–orbit coupling or phonons, as the bare bands' conductivity masses, averaged over each edge's carriers at 300 K", "program": "The DFT code and BoltzTraP2 26.3.1", "known_error": "We have no test on magnets, whose masses depend strongly on the functional."}, "notes": ["A carrier's mass is the harmonic mean over directions.", "The distance to the next band is the least at one k-point, among the states within 0.1 eV of the edge.", "The masses are averaged over magnetic domains.", "The moments are held in their order, which a real crystal may have lost at 300 K. Another order, even of nearly the same energy, can halve or double a heavy mass.", "Values are capped at 50 mₑ. A heavier mass is only rough, and the interpolation's noise can make it far too light.", "The remaining notes are on the crystal's structure and ground state.", "A measured crystal that otherwise matches it is reported with a distortion to a lower symmetry, which the calculated one lacks.", "r²SCAN can choose the wrong magnetic order, or give one to a crystal that really has none."], "caution": "Some of these results are doubtful; see the notes after them.", "values": {"electron_mass_mₑ": 1.6, "electron_masses_by_direction_mₑ": {"in the ab plane": 1.1, "along c": "over 50"}, "electron_density_of_states_mass_mₑ": 3.7, "effective_density_of_conduction_states_at_300_K_per_cm3": 1.8e+20, "distance_to_the_next_conduction_band_of_its_spin_eV": 2.34, "hole_mass_mₑ": 1.4, "hole_masses_by_direction_mₑ": {"in the ab plane": 1.1, "along c": 3.2}, "hole_density_of_states_mass_mₑ": 4.0, "effective_density_of_valence_states_at_300_K_per_cm3": 2e+20, "distance_to_the_next_valence_band_of_its_spin_eV": 0.26}, "structure": {"cell": {"a": 3.778, "c": 13.206}, "sites": [["La", "4e", 0, 0, 0.3613], ["Cu", "2a", 0, 0, 0], ["O", "4c", 0, 0.5, 0], ["O", "4e", 0, 0, 0.1849]], "relaxed_in": "r²SCAN", "starting_structure": "a calculated one from the Materials Project"}, "ground_state": {"method": "r²SCAN", "program": "dft", "energy_above_hull_meV_per_atom": 29, "magnetic_order": "antiferromagnetic"}, "notes_on_the_results": {"notes": ["Electrons: 1.08 mₑ in the ab plane and 97 along c, with a harmonic mean of 1.61. Their density-of-states mass, with all bands and valleys, is 3.72 mₑ. At the edge's own wavevector, the next band of its spin lies 2.60 eV higher. Among the states within 0.1 eV of the edge, that vertical distance falls to about 2.34 eV.", "The gap of these bands, 0.87 eV, is well under HSE06's, 2.77, but HSE06 can overstate the gaps of such compounds, so either may be the nearer.", "The magnetic cell is twice as large as the crystal's primitive cell. That folds the bands, so the next band can be the same one, brought from another wavevector.", "The remaining notes are on the crystal's structure and ground state.", "The crystal lies 29 meV per atom above another structure of this formula, one from the Materials Project in space group I4/mmm too but with its atoms arranged differently.", "Without a U, the gap in r²SCAN of a compound with moments on an open d shell can be several times too narrow."]}, "run_times": {"this_property": ["r²SCAN single point with band energies, 7 runs (14 atoms, 200 k-points, spin-polarised): from 10 s (bands at 58 k-points) to 36 s (bands at 263 k-points) on 16 vCPUs (AMD EPYC), summing to 2.7 min.", "BoltzTraP2, band interpolation and Boltzmann transport (14 atoms, 6 bands, 724 irreducible k-points): 34 s on 4 vCPUs (AMD EPYC).", "Together these used 46 vCPU-minutes."]}}